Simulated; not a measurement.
{"material": "amorphous SiO₂/largely crystalline HfO₂ with an oxide layer of 75% Be and 25% Ti", "family": "dipole layers between amorphous silica and largely crystalline hafnia", "design": {"dopant": "Ti", "codopant": "Be", "share": 75}, "added_cations_1e14_per_cm2": {"Be": 5.44, "Ti": 1.81}, "method": "Learned potentials made this structure. NEP89 quenched the two films, and PET-MAD relaxed them, and then, with every mass set to 25 u, melted the middle of the stack at 5000 K, held it at 3200 K for 4.5 ps, cooled it to 1400 K in 9 ps and then to 100 K, and relaxed it. r²SCAN at 500 eV (PAW, Γ point, dipole correction) then relaxed it for up to 12 steps, towards 0.12 eV/Å. Atoms tagged 0 stayed where the potentials put them, and those tagged 2 moved as one body. The undoped stacks' and crystalline oxides' values were calculated beforehand in the DFT code, with the same PAW files. A threshold shift is the vacuum step of a blank, which is the same stack with a layer of HfO₂, less this stack's.", "check_against_measurements": "This method missed its check: for six elements, differences between mean shifts were 0.32 V off, where 0.25 was allowed and predicting no change gives 0.44. That supports a large change's direction, and not its size. The other quantities are unchecked. No measured shift was compared for Be. Measured with Ti alone, in other stacks: about +0.25 V for 1 nm of its oxide (Maeng et al., Applied Physics Letters 96, 082905, 2010).", "limits": "There is no silicon channel, gate metal or fixed charge, and the layer was put at the interface by hand. The potentials have no explicit long-range electrostatics. PET-MAD's energies favour large dipoles more than r²SCAN's do, so it probably exaggerates differences between layers. The slab's free faces can set its gap. The melt's height is fixed by an assumed volume for each oxide, which the added thickness mostly repeats.", "note": "This is one small glass. Its step scatters from glass to glass by 0.6 to 1.2 V, depending on the layer, so only the mean of many is a prediction. A state's shares are as the DFT code divides it among the atoms, and another division would give other shares.", "zero_of_the_shifts": "The blank only adds HfO₂ to HfO₂, which should shift nothing, yet its vacuum step lies 0.26 ± 0.05 V from that of the stack with no layer, for an unknown cause. So the zero of these shifts is unsure by about that much, and those from the blank were mostly more negative than the measured ones.", "threshold_shift_of_all_cells_V": {"mean": 0.125, "standard_error": 0.074, "cells": 128, "mean_from_the_stack_with_no_layer": 0.389}, "r2SCAN": {"vacuum_step_hafnia_less_silica_eV": -1.282, "slab_gap_eV": 3.14, "highest_filled_state_shares": {"Si": 0.02, "O": 0.94, "Hf": 0.02, "Be": 0.02, "Ti": 0.0}, "lowest_empty_state_shares": {"Si": 0.01, "O": 0.21, "Hf": 0.01, "Be": 0.01, "Ti": 0.77}, "threshold_shift_V": 0.661, "largest_force_left_eV_per_angstrom": 0.107, "dopants": {"Be": {"effective_coordination_number": 3.19, "oxygen_bond_angstrom": 1.579, "share_of_its_oxygens_on_Si": 0.38, "share_of_its_oxygens_on_Hf": 0.69}, "Ti": {"effective_coordination_number": 4.24, "oxygen_bond_angstrom": 1.869, "share_of_its_oxygens_on_Si": 0.12, "share_of_its_oxygens_on_Hf": 0.75}}, "Si_O_Si_bridges": 41, "oxygens_on_one_Si": 14, "O_O_bonds": 0}, "structure_from_the_learned_potentials": {"cell_angstrom": [10.5, 10.5, 28.0], "elements": "Si O O Si Si O O O O Si O O O Si O Si O Si O O O O Si O Si Si Si Si O O Si O O O Si Si Si Si O O O O Si O O O Si O O O O O O O O Si O O O O O O O O O Si O Si O Si O Si O O O Hf O O Hf O Hf Hf Hf O O Hf Hf O Hf O O O Hf O Hf O O O O O Hf Hf O O Hf O Hf O O O O O O Hf Hf O O Hf O O O O O Hf O Hf O O O Hf O Hf O O O Hf Hf O O Hf O O O O Be O O O Be Ti Ti Be Be O O O O O Be O Be O", "tags": "011110101110101011011100011100110011010010000101001111111101111000100001212211212121211222211211112122212211112111122122121122222212211212112121111111111111111111", "positions_angstrom": [[6.169, 8.598, 8.471], [0.406, 10.434, 11.872], [10.017, 3.131, 9.794], [9.669, 10.06, 10.906], [8.558, 3.785, 12.775], [3.147, 6.063, 6.712], [3.375, 6.72, 10.884], [7.966, 6.501, 5.968], [5.293, 8.34, 9.824], [10.388, 2.308, 16.002], [5.96, 2.914, 13.717], [3.481, 0.656, 8.132], [8.287, 2.232, 12.859], [1.668, 5.991, 7.402], [7.156, 7.449, 18.018], [1.436, 3.488, 6.103], [1.806, 5.677, 13.562], [0.9, 6.935, 13.15], [7.749, 8.847, 8.662], [1.832, 0.775, 13.968], [5.076, 1.238, 10.146], [5.046, 7.904, 12.537], [9.06, 3.06, 6.448], [9.16, 4.525, 7.093], [2.323, 1.757, 8.319], [0.418, 3.638, 11.066], [4.584, 3.742, 13.244], [1.892, 6.297, 10.476], [2.502, 4.258, 5.09], [5.231, 5.897, 5.312], [8.83, 7.855, 9.372], [7.496, 6.908, 12.995], [0.892, 1.212, 8.841], [1.892, 6.64, 8.882], [7.308, 6.093, 11.484], [1.572, 0.971, 12.365], [6.396, 6.218, 6.456], [4.841, 7.345, 11.033], [6.425, 4.864, 7.393], [9.197, 1.808, 7.482], [9.154, 9.024, 14.381], [5.918, 7.503, 7.312], [6.14, 3.351, 6.816], [2.119, 2.193, 6.767], [5.834, 2.175, 7.886], [2.931, 2.65, 9.549], [3.899, 4.96, 5.739], [5.879, 6.117, 10.807], [10.445, 3.09, 5.508], [4.702, 3.563, 6.067], [0.901, 7.079, 11.521], [2.957, 0.761, 11.542], [1.493, 4.737, 10.597], [1.126, 2.445, 11.891], [7.57, 4.54, 11.712], [3.771, 1.96, 10.794], [4.172, 3.117, 11.819], [9.082, 0.727, 9.954], [7.493, 2.953, 5.934], [4.759, 5.31, 13.208], [8.324, 6.97, 10.618], [10.008, 8.815, 9.922], [9.942, 6.514, 13.786], [9.209, 6.753, 8.3], [0.376, 6.528, 6.481], [5.028, 0.92, 8.55], [8.382, 9.632, 11.832], [9.854, 1.72, 8.964], [5.696, 10.062, 8.05], [9.309, 6.097, 6.851], [1.32, 4.409, 7.463], [8.441, 6.229, 14.206], [7.286, 10.12, 21.092], [7.895, 9.607, 16.52], [2.032, 2.384, 22.858], [5.536, 3.756, 21.383], [7.358, 4.904, 17.526], [5.695, 4.647, 15.625], [3.788, 6.339, 22.486], [9.611, 2.836, 17.358], [2.035, 3.754, 21.385], [3.781, 9.655, 17.861], [9.035, 9.006, 21.385], [7.169, 2.441, 16.05], [5.538, 5.194, 22.909], [7.566, 2.891, 18.049], [0.25, 7.984, 18.624], [7.284, 7.594, 20.901], [0.288, 6.341, 22.486], [0.283, 7.593, 20.901], [9.035, 7.636, 22.859], [5.277, 9.032, 19.297], [0.763, 9.688, 15.186], [5.537, 10.444, 22.908], [1.467, 4.488, 15.094], [3.332, 7.756, 17.182], [9.581, 6.326, 18.797], [5.532, 9.667, 16.943], [2.033, 7.634, 22.861], [2.421, 10.142, 16.248], [2.035, 9.005, 21.387], [7.287, 6.341, 22.485], [3.78, 7.593, 20.902], [7.966, 6.997, 15.55], [0.286, 1.092, 22.483], [0.285, 10.119, 21.095], [0.265, 4.564, 18.397], [5.699, 3.434, 19.222], [3.446, 1.053, 18.145], [9.973, 4.296, 12.195], [0.282, 2.342, 20.899], [2.154, 8.793, 19.194], [0.398, 5.203, 16.585], [6.129, 6.345, 16.578], [7.158, 9.454, 18.428], [9.035, 10.444, 22.909], [3.779, 2.342, 20.9], [7.709, 5.931, 19.173], [0.287, 4.87, 21.096], [2.036, 10.443, 22.909], [1.538, 6.246, 18.799], [5.533, 2.386, 22.854], [2.048, 3.733, 19.191], [3.388, 6.84, 18.969], [2.038, 5.193, 22.91], [3.786, 1.092, 22.484], [9.033, 2.386, 22.855], [3.786, 4.869, 21.095], [5.533, 7.635, 22.857], [9.036, 3.756, 21.383], [8.864, 4.022, 19.332], [7.286, 1.092, 22.482], [3.785, 10.118, 21.095], [7.006, 0.966, 18.09], [10.352, 3.266, 14.699], [5.535, 9.006, 21.384], [3.822, 2.864, 18.74], [7.281, 2.345, 20.898], [4.045, 3.083, 16.812], [3.125, 1.547, 15.69], [9.037, 5.194, 22.909], [9.077, 9.027, 19.242], [7.286, 4.871, 21.093], [5.004, 5.969, 18.296], [8.827, 8.492, 15.953], [10.142, 0.76, 15.716], [3.098, 5.397, 16.034], [1.491, 2.628, 16.393], [3.544, 6.855, 15.933], [6.572, 0.542, 16.031], [7.722, 9.16, 13.384], [4.18, 4.276, 15.839], [6.624, 3.561, 15.061], [1.362, 8.278, 13.905], [7.004, 0.236, 14.048], [8.111, 4.617, 14.197], [4.868, 7.165, 15.166], [4.945, 0.95, 15.366], [6.989, 1.721, 13.413], [10.374, 8.468, 16.674], [4.851, 6.781, 13.625], [3.409, 3.335, 14.394]]}, "structure_after_r2SCAN": {"cell_angstrom": [10.5, 10.5, 28.0], "elements": "Si O O Si Si O O O O Si O O O Si O Si O Si O O O O Si O Si Si Si Si O O Si O O O Si Si Si Si O O O O Si O O O Si O O O O O O O O Si O O O O O O O O O Si O Si O Si O Si O O O Hf O O Hf O Hf Hf Hf O O Hf Hf O Hf O O O Hf O Hf O O O O O Hf Hf O O Hf O Hf O O O O O O Hf Hf O O Hf O O O O O Hf O Hf O O O Hf O Hf O O O Hf Hf O O Hf O O O O Be O O O Be Ti Ti Be Be O O O O O Be O Be O", "tags": "011110101110101011011100011100110011010010000101001111111101111000100001212211212121211222211211112122212211112111122122121122222212211212112121111111111111111111", "positions_angstrom": [[6.169, 8.598, 8.471], [0.357, 10.42, 11.859], [10.018, 3.14, 9.766], [9.626, 10.05, 10.891], [8.523, 3.731, 12.721], [3.147, 6.063, 6.712], [3.344, 6.772, 10.904], [7.966, 6.501, 5.968], [5.294, 8.338, 9.817], [10.301, 2.246, 15.907], [5.909, 2.84, 13.657], [3.481, 0.656, 8.132], [8.243, 2.176, 12.785], [1.668, 5.991, 7.402], [7.027, 7.32, 17.969], [1.436, 3.488, 6.103], [1.792, 5.684, 13.546], [0.841, 6.904, 13.12], [7.749, 8.847, 8.662], [1.779, 0.75, 13.927], [5.065, 1.224, 10.147], [5.092, 7.884, 12.517], [9.06, 3.06, 6.448], [9.16, 4.525, 7.093], [2.323, 1.757, 8.319], [0.411, 3.64, 11.042], [4.557, 3.71, 13.205], [1.882, 6.294, 10.472], [2.502, 4.258, 5.09], [5.231, 5.897, 5.312], [8.816, 7.844, 9.372], [7.473, 6.835, 12.951], [0.892, 1.212, 8.841], [1.892, 6.64, 8.882], [7.274, 6.042, 11.44], [1.531, 0.952, 12.326], [6.396, 6.218, 6.456], [4.838, 7.338, 11.015], [6.425, 4.864, 7.393], [9.197, 1.808, 7.482], [9.044, 8.934, 14.314], [5.918, 7.503, 7.312], [6.14, 3.351, 6.816], [2.119, 2.193, 6.767], [5.834, 2.175, 7.886], [2.932, 2.658, 9.532], [3.899, 4.96, 5.739], [5.843, 6.088, 10.756], [10.445, 3.09, 5.508], [4.702, 3.563, 6.067], [0.838, 7.039, 11.495], [2.914, 0.735, 11.5], [1.508, 4.727, 10.601], [1.103, 2.432, 11.859], [7.546, 4.485, 11.641], [3.748, 1.937, 10.774], [4.119, 3.099, 11.789], [9.07, 0.729, 9.943], [7.493, 2.953, 5.934], [4.759, 5.273, 13.132], [8.287, 6.943, 10.594], [9.991, 8.803, 9.925], [9.91, 6.437, 13.79], [9.209, 6.753, 8.3], [0.376, 6.528, 6.481], [5.028, 0.92, 8.55], [8.32, 9.609, 11.784], [9.854, 1.72, 8.964], [5.696, 10.062, 8.05], [9.309, 6.097, 6.851], [1.32, 4.409, 7.463], [8.394, 6.156, 14.17], [7.152, 9.963, 21.021], [7.766, 9.486, 16.446], [1.899, 2.228, 22.787], [5.403, 3.599, 21.312], [7.237, 4.774, 17.451], [5.594, 4.541, 15.545], [3.654, 6.182, 22.414], [9.516, 2.756, 17.265], [1.902, 3.598, 21.314], [3.647, 9.563, 17.81], [8.902, 8.849, 21.314], [7.079, 2.33, 15.98], [5.405, 5.037, 22.838], [7.468, 2.768, 17.968], [0.115, 7.852, 18.551], [7.151, 7.437, 20.83], [0.154, 6.184, 22.414], [0.15, 7.436, 20.83], [8.902, 7.479, 22.787], [5.143, 8.885, 19.228], [0.668, 9.64, 15.148], [5.404, 10.287, 22.837], [1.386, 4.451, 15.036], [3.218, 7.668, 17.103], [9.444, 6.198, 18.708], [5.406, 9.568, 16.892], [1.9, 7.477, 22.789], [2.312, 10.087, 16.209], [1.902, 8.848, 21.316], [7.154, 6.184, 22.413], [3.647, 7.436, 20.831], [7.884, 6.893, 15.514], [0.153, 0.935, 22.412], [0.152, 9.962, 21.024], [0.149, 4.454, 18.333], [5.602, 3.311, 19.155], [3.369, 0.968, 18.098], [9.94, 4.275, 12.159], [0.149, 2.186, 20.828], [2.023, 8.673, 19.12], [0.307, 5.129, 16.532], [6.02, 6.227, 16.517], [7.027, 9.323, 18.364], [8.902, 10.287, 22.838], [3.646, 2.186, 20.828], [7.573, 5.783, 19.106], [0.154, 4.713, 21.024], [1.903, 10.286, 22.838], [1.42, 6.128, 18.746], [5.4, 2.229, 22.783], [1.914, 3.609, 19.128], [3.266, 6.729, 18.878], [1.905, 5.036, 22.839], [3.653, 0.935, 22.412], [8.9, 2.229, 22.783], [3.653, 4.712, 21.024], [5.4, 7.478, 22.786], [8.903, 3.6, 21.312], [8.738, 3.883, 19.266], [7.153, 0.935, 22.41], [3.652, 9.962, 21.024], [6.885, 0.847, 18.007], [10.289, 3.216, 14.613], [5.402, 8.85, 21.313], [3.713, 2.782, 18.665], [7.148, 2.188, 20.827], [3.942, 3.006, 16.752], [3.041, 1.473, 15.62], [8.904, 5.037, 22.838], [8.95, 8.894, 19.169], [7.154, 4.714, 21.022], [4.877, 5.835, 18.224], [8.731, 8.408, 15.876], [10.024, 0.704, 15.61], [3.024, 5.32, 16.0], [1.4, 2.546, 16.312], [3.455, 6.779, 15.859], [6.455, 0.428, 15.98], [7.62, 9.104, 13.312], [4.076, 4.178, 15.753], [6.526, 3.446, 15.018], [1.274, 8.271, 13.846], [6.926, 0.176, 13.98], [8.064, 4.55, 14.139], [4.784, 7.087, 15.108], [4.845, 0.853, 15.287], [6.95, 1.655, 13.351], [10.264, 8.395, 16.605], [4.833, 6.734, 13.573], [3.369, 3.311, 14.346]]}, "run_times": ["melt and quench of 2 cells with the learned potential PET-MAD, 64 runs (162 atoms): 3,351 to 7,059 s each on 4 vCPUs (AMD EPYC).", "r²SCAN relaxation, 128 runs (162 atoms): 124 to 1,234 s each on 16 vCPUs (AMD EPYC, Intel Xeon).", "HSE06 single point, 4 runs (162 atoms): 381 to 1,154 s each on 16 vCPUs (AMD EPYC, Intel Xeon)."]}